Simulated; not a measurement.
{"formula": "Nd2ScCrO6", "space_group": "P2_1/c", "property": "magnetic ground state among collinear orders", "method": {"name": "r²SCAN+U (U = 1 eV on Cr)", "program": "our DFT code", "known_error": "On oxides and halides with a U in our tests, it told rightly whether a magnet has a net moment or is an antiferromagnet in 158 of 184, missed measured ordered moments by 0.3 μB on average, and gave an order to 10 of 11 that really have none. Its competing phases and elements may have used any of our builds. Put on one zero, their energies agreed within 0.13 meV per atom in nine of ten, but about one magnetic run in fifty ended in another state."}, "notes": ["The moments are spins alone, and a site's is that within a sphere whose radius is about 0.4 of its atom's shortest bond.", "Nd is calculated as trivalent, with its 4f electrons held in the core, so their moment and levels are left out. Its PAW file is pslibrary's, regenerated with an added f projector that was set by agreement with VASP.", "In our tests on oxides, the gap in r²SCAN with a U missed measured ones by 0.5 eV on average, and was about as often too wide as too narrow."], "caution": "Some of these results are doubtful; see the notes after them.", "values": {"magnetic_order_without_4f_moments": "antiferromagnetic", "kind_of_order_is_decided_in_this_method": true, "net_moment_without_4f_moments_μB_per_formula_unit": 0.0, "site_moments_without_4f_moments_μB": {"Cr": [2.42, -2.42]}, "list_of_orders": [{"order": "spins opposed in all of the Cr–Cr pairs at 5.50 Å, half at 5.56 Å and all at 5.67 Å", "energy_meV_per_magnetic_atom": -2.8}, {"order": "spins opposed in none of the Cr–Cr pairs at 5.50 Å, half at 5.56 Å and all at 5.67 Å", "energy_meV_per_magnetic_atom": -2.7}, {"order": "the ground state's order (spins opposed in none of the Cr–Cr pairs at 5.50 Å, all at 5.56 Å and none at 5.67 Å)", "energy_meV_per_magnetic_atom": -2.7}, {"order": "spins opposed in all of the Cr–Cr pairs at 5.50 Å, all at 5.56 Å and none at 5.67 Å", "energy_meV_per_magnetic_atom": -2.2}, {"order": "parallel spins", "energy_meV_per_magnetic_atom": 0}]}, "structure": {"cell": {"a": 5.5, "b": 5.669, "c": 9.575, "beta": 124.8}, "sites": [["Nd", "4e", 0.2638, 0.0528, 0.7502], ["Sc", "2a", 0, 0, 0], ["Cr", "2d", 0.5, 0, 0.5], ["O", "4e", 0.1622, 0.0287, 0.2559], ["O", "4e", 0.2594, 0.7005, 0.0493], ["O", "4e", 0.352, 0.2104, 0.0502]], "relaxed_in": "r²SCAN+U (U = 1 eV on Cr)", "starting_structure": "a calculated one from the Alexandria database"}, "ground_state": {"method": "r²SCAN+U", "program": "our DFT code", "energy_above_hull_meV_per_atom": 5}, "notes_on_the_results": {"notes": ["By their coarse meshes of k-points, the list's energies can be several meV off.", "Spins are parallel out to 5.50 Å, and opposed in all of the Cr–Cr pairs at 5.56 Å and in all at 5.58 Å. The spins form alternating (001) layers, 3.9 Å apart.", "This is the lowest state found from nine collinear starts. The list's distances and energies, per Cr, are from rougher runs with fewer k-points, on the structure relaxed from parallel spins. With the full k-points, and relaxed only where that promised a gain, this state lies 2.7 meV per Cr below parallel spins. Relaxing this order promised next to no gain, so its structure is the one to which the parallel start relaxed. The order that is lowest in the list has no final run to set against this one, so the pattern of the opposed spins is in doubt. The list leaves out further states, from −2.0 up."]}}